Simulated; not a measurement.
{"material": "amorphous Y₇₁Si₂₉ oxynitride with 5% N", "family": "amorphous high-κ oxides", "design": {"base": "Y", "second": "Si", "second_percent": 29, "third": null, "third_percent": 0, "fourth": null, "fourth_percent": 0, "nitrogen": 5}, "nominal_atomic_percent": {"N": 3.08, "O": 58.53, "Si": 11.13, "Y": 27.26}, "method": "One cell of this glass, which learned potentials quenched from the melt and DFT then relaxed. One cell's values scatter about the glass's. Springs kept the hot anions from pairing. So fast a quench leaves more disorder than a real glass has, and the composition may really crystallise or unmix. VASP then calculated the cells in r²SCAN+rVV10 at one k-point, without spin. A cell counts as relaxed if no force is over 0.15 eV/Å. A learned potential proposes how the ions follow a strain or a field, and directions in which it slides are pinned. That can leave one cell's modulus a fifth too high. The moduli are Voigt's averages, an upper bound. Neighbours are counted within 1.32 times the cation's usual distance to its three nearest anions, and their means are over the cations. The mean bond length averages each kind of bond's median. The formation energy is from the elements' crystals and molecules, whose runs had their own cutoff and k-meshes, with no correction. The electrons' responses are plain r²SCAN's. The spectrum is of independent electrons on a finer mesh, with the empty bands raised by HSE06's shift. Tauc's line is fitted where α is 30,000 to 200,000 per cm, and no gap is given where it ends well below the cells' lowest transitions. The index is at 633 nm, from ε∞ in a finite field, with that spectrum's dispersion.", "check_against_measurements": {"summary": "Against measurements on dense films and bulk glasses of oxides and oxynitrides, this method's mean error, and its root-mean-square error in a change, were: density 1% low and 5% (45 cases); Young's modulus 18% low and 21% (29 cases); index 1% high and 3% (34 cases); dielectric constant κ 3% low and 37% (76 cases); Tauc gap 13% low and 23% (31 cases, and 1 with no value). Over amorphous materials of all sorts, they were 1% high and 2% for 50 bond lengths, and 1% high and 13% for 53 coordination numbers. No formation energy or thermal conductivity was compared.", "properties": {"density": {"bar": "met", "least_change_taken_as_resolved": "12%"}, "Young's modulus": {"bar": "missed, with an error in a change of 21% (23% among films), against a bar of 11% and 64% for predicting no change", "least_change_taken_as_resolved": "26%"}, "refractive index": {"bar": "missed, with an error in a change of 4.1% among films, against a bar of 3.5% and 19% for predicting no change", "least_change_taken_as_resolved": "7%"}, "dielectric constant κ": {"bar": "missed, with an error in a change of 37% (45% among films), against a bar of 15% and 90% for predicting no change", "least_change_taken_as_resolved": "57%"}, "Tauc gap": {"bar": "missed, with an error in a change of 23%, against a bar of 9% and 39% for predicting no change", "least_change_taken_as_resolved": "26%"}, "mean bond length": {"bar": "missed, with an error in a change of 2.7% among films, against a bar of 2% and 22% for predicting no change", "least_change_taken_as_resolved": "4%"}, "mean coordination number": {"bar": "missed, with an error in a change of 13% (15% among films), against a bar of 10% and 69% for predicting no change", "least_change_taken_as_resolved": "17%"}}}, "atoms_in_the_cell": {"N": 3, "O": 58, "Si": 11, "Y": 27}, "density_g_per_cm3": 4.464, "youngs_modulus_gpa": 102.459, "mean_coordination": 5.684, "mean_bond_length_angstrom": 2.18, "formation_energy_ev_per_atom": -3.482, "static_dielectric_constant": 15.067, "refractive_index": 1.888, "tauc_gap_ev": 4.655, "bulk_modulus_gpa": 101.555, "shear_modulus_gpa": 38.465, "electronic_dielectric_constant": 3.468, "hse06_gap_between_levels_at_gamma_ev": 4.259, "failures": [], "structure_from_the_learned_potential": {"cubic_cell_side_angstrom": 11.133, "positions_angstrom": {"N": [[9.801, 6.925, 5.57], [5.48, 0.58, 5.846], [7.374, 5.717, 8.02]], "O": [[8.736, 11.007, 0.875], [6.313, 4.684, 2.496], [9.985, 9.088, 3.982], [6.002, 1.762, 3.297], [8.358, 10.832, 9.395], [3.044, 7.76, 3.472], [3.513, 9.766, 5.474], [1.973, 7.215, 6.527], [11.008, 4.611, 1.856], [5.584, 0.098, 8.401], [11.036, 9.09, 0.904], [3.676, 3.013, 2.346], [0.47, 2.45, 4.427], [0.154, 7.717, 9.764], [8.432, 2.054, 10.35], [11.133, 5.149, 7.772], [6.471, 8.748, 0.954], [0.223, 1.706, 1.428], [6.005, 3.14, 0.45], [2.282, 5.26, 3.328], [6.384, 0.352, 11.043], [4.804, 4.802, 4.687], [3.086, 1.26, 9.228], [7.978, 4.717, 0.553], [0.561, 7.201, 3.583], [4.814, 4.129, 9.29], [9.295, 6.897, 2.626], [9.3, 8.693, 7.989], [2.717, 9.604, 8.922], [1.4, 10.291, 3.348], [9.278, 2.818, 5.724], [3.353, 4.082, 7.01], [10.776, 0.857, 6.543], [5.425, 8.33, 9.605], [1.732, 6.871, 1.199], [5.373, 9.77, 3.294], [2.797, 6.549, 9.435], [2.906, 0.994, 6.421], [2.388, 3.585, 11.045], [2.307, 10.767, 0.393], [4.635, 6.866, 6.364], [9.141, 3.588, 8.364], [4.527, 0.601, 1.531], [3.935, 8.83, 0.511], [0.012, 0.142, 9.4], [3.566, 0.855, 3.876], [0.415, 2.849, 9.041], [6.531, 9.229, 6.744], [5.351, 6.456, 0.455], [7.24, 4.548, 5.061], [0.421, 9.478, 6.66], [8.601, 7.508, 10.779], [8.179, 2.676, 2.167], [7.918, 0.35, 6.783], [6.457, 2.924, 7.28], [9.54, 0.614, 4.281], [10.415, 4.807, 10.358], [6.441, 6.832, 3.778]], "Si": [[5.276, 8.038, 0.088], [10.569, 4.144, 8.913], [6.188, 5.251, 4.029], [10.046, 7.417, 3.987], [7.114, 3.646, 1.501], [10.382, 1.731, 5.167], [4.479, 1.692, 2.757], [1.94, 6.743, 2.782], [3.894, 0.241, 5.376], [6.382, 10.853, 7.031], [7.934, 0.527, 10.709]], "Y": [[4.444, 2.028, 7.694], [3.302, 10.047, 2.378], [2.465, 4.492, 9.008], [1.452, 1.48, 10.708], [9.832, 9.372, 10.23], [9.833, 3.196, 0.828], [8.966, 4.995, 6.435], [6.632, 10.913, 2.03], [1.503, 8.841, 4.911], [2.899, 5.546, 5.462], [7.116, 3.929, 9.514], [0.003, 7.4, 7.596], [3.643, 7.873, 8.048], [7.189, 2.109, 5.248], [4.256, 4.411, 0.554], [4.318, 10.849, 10.262], [5.353, 8.413, 4.907], [10.687, 10.73, 2.377], [5.592, 4.95, 6.969], [10.618, 6.52, 0.647], [9.462, 9.847, 6.034], [1.375, 3.298, 2.671], [1.489, 11.083, 7.765], [7.422, 6.816, 1.502], [7.47, 7.764, 8.703], [1.824, 8.618, 10.825], [9.503, 1.341, 8.313]]}}, "structure_relaxed_by_dft": {"cubic_cell_side_angstrom": 11.103, "positions_angstrom": {"N": [[9.784, 6.917, 5.562], [5.483, 0.575, 5.812], [7.362, 5.721, 8.006]], "O": [[8.723, 10.978, 0.863], [6.28, 4.663, 2.484], [9.94, 9.063, 3.962], [5.988, 1.78, 3.276], [8.328, 10.797, 9.355], [3.038, 7.748, 3.462], [3.499, 9.748, 5.472], [1.968, 7.2, 6.506], [10.986, 4.609, 1.854], [5.565, 0.095, 8.379], [11.002, 9.041, 0.917], [3.666, 3.004, 2.308], [0.484, 2.436, 4.41], [0.148, 7.68, 9.746], [8.423, 2.052, 10.313], [0.052, 5.125, 7.764], [6.452, 8.722, 0.957], [0.224, 1.701, 1.431], [5.998, 3.12, 0.436], [2.286, 5.24, 3.319], [6.368, 0.355, 11.01], [4.786, 4.755, 4.702], [3.075, 1.264, 9.218], [7.966, 4.703, 0.565], [0.56, 7.184, 3.562], [4.798, 4.107, 9.27], [9.261, 6.866, 2.615], [9.287, 8.671, 7.978], [2.702, 9.586, 8.898], [1.395, 10.276, 3.348], [9.265, 2.812, 5.711], [3.333, 4.072, 7.016], [10.758, 0.85, 6.517], [5.398, 8.327, 9.577], [1.747, 6.847, 1.184], [5.375, 9.747, 3.299], [2.803, 6.542, 9.399], [2.91, 1.022, 6.408], [2.35, 3.59, 11.007], [2.286, 10.73, 0.404], [4.612, 6.843, 6.334], [9.11, 3.586, 8.321], [4.517, 0.583, 1.523], [3.918, 8.806, 0.517], [0.01, 0.129, 9.38], [3.557, 0.859, 3.863], [0.396, 2.814, 9.015], [6.534, 9.209, 6.725], [5.33, 6.429, 0.439], [7.236, 4.531, 5.031], [0.416, 9.45, 6.654], [8.569, 7.491, 10.756], [8.17, 2.662, 2.175], [7.906, 0.357, 6.764], [6.452, 2.923, 7.263], [9.5, 0.615, 4.259], [10.382, 4.793, 10.326], [6.401, 6.805, 3.767]], "Si": [[5.258, 8.015, 0.088], [10.536, 4.123, 8.884], [6.156, 5.222, 4.021], [10.016, 7.392, 3.969], [7.093, 3.623, 1.504], [10.358, 1.721, 5.146], [4.468, 1.688, 2.736], [1.942, 6.722, 2.768], [3.892, 0.252, 5.366], [6.368, 10.837, 7.008], [7.915, 0.528, 10.67]], "Y": [[4.435, 2.043, 7.701], [3.293, 10.006, 2.381], [2.407, 4.494, 8.983], [1.437, 1.465, 10.681], [9.81, 9.355, 10.209], [9.813, 3.192, 0.83], [8.934, 4.985, 6.405], [6.626, 10.875, 2.023], [1.491, 8.819, 4.905], [2.874, 5.513, 5.454], [7.103, 3.926, 9.493], [0.007, 7.38, 7.582], [3.639, 7.873, 8.013], [7.18, 2.111, 5.217], [4.242, 4.396, 0.521], [4.309, 10.816, 10.241], [5.351, 8.391, 4.907], [10.654, 10.704, 2.376], [5.565, 4.948, 6.981], [10.581, 6.517, 0.64], [9.416, 9.795, 6.023], [1.383, 3.283, 2.655], [1.488, 11.069, 7.736], [7.39, 6.786, 1.506], [7.452, 7.768, 8.693], [1.82, 8.589, 10.79], [9.471, 1.342, 8.271]]}}, "run_times": ["melt and quench on the learned potential PET-MAD-S 1.6 (with VASP's single points, to correct its pressure), 6 runs (99 atoms): 5,927 to 10,816 s each on 4 vCPUs (AMD EPYC).", "r²SCAN+rVV10 relaxation in VASP, 6 runs (99 atoms): 338 to 699 s each on 16 vCPUs (AMD EPYC, Intel Xeon).", "r²SCAN response to a field in VASP, 4 runs (99 atoms): 802 to 1,800 s each on 16 vCPUs (AMD EPYC).", "r²SCAN+rVV10 force constants in VASP, 4 runs (99 atoms): 264 to 670 s each on 16 vCPUs (AMD EPYC).", "r²SCAN+rVV10 elastic constants in VASP, 6 runs (99 atoms): 680 to 1,207 s each on 16 vCPUs (AMD EPYC, Intel Xeon).", "HSE06 levels in VASP, 4 runs (99 atoms): 138 to 338 s each on 16 vCPUs (AMD EPYC).", "r²SCAN optical spectrum in VASP, 4 runs (99 atoms): 454 to 1,057 s each on 16 vCPUs (AMD EPYC, Intel Xeon)."]}